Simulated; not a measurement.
{"material": "amorphous Si₆₁Y₃₉ oxynitride with 20% N", "nominal_atomic_percent": {"N": 12.43, "O": 49.71, "Si": 23.1, "Y": 14.77}, "how_its_cells_were_made": "The learned potential PET-MAD-S 1.6 cooled 6 melts of about 102 atoms (starting temperature 3900 to 4300 K) at 85 to 94 K/ps, with its pressure corrected to DFT's, to 45% of their starting temperature, and then to 300 K in a few ps. VASP, in r²SCAN+rVV10 without spin, then relaxed each glass's atoms and volume at 0 K. Springs kept the hot anions from pairing. So fast a quench leaves more disorder than a real glass has, and the composition may really crystallise or unmix.", "cell": "Number 4 of 6. One cell's values scatter about the glass's.", "atoms_in_the_cell": {"N": 12, "O": 50, "Si": 22, "Y": 16}, "structure": {"method": "A learned potential's quench, last relaxed in r²SCAN+rVV10 by our DFT code.", "cubic_cell_side_angstrom": 10.999, "positions_angstrom": {"N": [[0.51, 8.55, 7.05], [6.08, 5.77, 0.64], [8.89, 1.27, 0.27], [4.3, 7.95, 10.99], [9.59, 4.75, 5.24], [2.48, 10.03, 2.18], [4.86, 5.26, 3.38], [3.19, 7.58, 2.57], [7.13, 3.18, 4.95], [9.8, 8.67, 9.09], [4.52, 6.96, 6.31], [3.48, 5.14, 0.94]], "O": [[8.29, 8.2, 3.13], [6.11, 10.88, 5.87], [4.16, 2.34, 10.37], [6.67, 7.28, 9.53], [0.59, 6.69, 9.14], [7.58, 9.44, 7.43], [2.12, 9.17, 9.55], [0.01, 2.07, 8.6], [5.78, 3.39, 1.48], [1.29, 3.57, 10.48], [0.42, 8.21, 2.18], [9.7, 6.39, 7.48], [1.79, 1.02, 3.83], [8.03, 3.41, 7.24], [1.84, 6.91, 0.28], [7.49, 10.17, 9.9], [0.05, 0.57, 2.04], [10.61, 5.08, 1.26], [3.93, 10.67, 10.8], [3.33, 4.61, 6.18], [9.13, 9.83, 1.25], [0.96, 3.68, 5.91], [1.06, 0.3, 6.2], [10.14, 9.74, 4.92], [8.23, 5.3, 2.75], [6.7, 8.45, 1.0], [7.88, 3.98, 9.97], [8.25, 0.46, 3.74], [1.56, 8.52, 4.47], [5.92, 4.79, 6.71], [9.68, 2.09, 5.8], [2.11, 1.11, 9.55], [2.24, 3.41, 8.15], [5.59, 2.27, 7.41], [9.26, 0.18, 8.28], [2.41, 1.53, 1.2], [3.53, 10.54, 5.35], [10.34, 7.21, 5.04], [4.27, 5.27, 8.66], [4.97, 0.69, 3.47], [1.05, 5.33, 3.82], [9.14, 7.33, 0.82], [4.73, 9.41, 8.64], [7.8, 6.92, 5.79], [0.0, 3.04, 3.47], [3.04, 2.02, 5.94], [0.07, 10.58, 10.69], [6.76, 1.52, 9.72], [6.42, 0.28, 1.15], [5.6, 9.28, 3.96]], "Si": [[1.72, 0.47, 2.26], [10.02, 0.13, 0.76], [3.25, 6.86, 1.05], [8.7, 3.31, 5.69], [4.46, 5.48, 7.05], [5.95, 7.3, 10.96], [6.48, 3.26, 6.56], [7.39, 0.54, 10.89], [9.31, 6.31, 5.94], [1.86, 8.61, 2.82], [0.21, 8.62, 5.44], [8.6, 9.76, 8.71], [5.02, 10.62, 4.71], [0.16, 4.18, 4.6], [1.36, 2.54, 9.24], [3.68, 9.22, 9.89], [2.36, 0.65, 5.36], [10.67, 7.56, 8.12], [8.27, 8.5, 1.55], [3.23, 1.16, 10.77], [2.39, 3.36, 6.53], [5.05, 4.87, 1.74]], "Y": [[8.93, 2.32, 9.08], [6.79, 5.49, 4.28], [10.38, 0.86, 4.3], [1.29, 4.0, 1.72], [10.1, 6.52, 2.85], [5.73, 3.75, 10.09], [7.87, 9.62, 4.8], [5.96, 0.18, 8.06], [4.82, 9.72, 1.88], [6.21, 7.72, 7.54], [0.51, 10.57, 8.35], [0.22, 8.3, 10.91], [3.29, 6.38, 4.47], [2.28, 5.45, 9.7], [6.71, 1.82, 2.88], [8.43, 5.19, 0.61]]}}, "density": {"method": "The volume that VASP's r²SCAN+rVV10 gave after the learned potential's quench.", "known_error": "It was 4% from the measured density (root mean square) in 45 oxide glasses and dense films.", "g_per_cm3": 3.75}, "thermal_conductivity": {"method": "Calculated by the harmonic theory of Allen and Feldman, in r²SCAN+rVV10 without spin, by our plane-wave PAW DFT code. That relaxed the cell's atoms again at its volume, to 0.003 eV/Å, and found its force constants by perturbation theory, at 500 eV and Γ. They were interpolated to 4×4×4 wavevectors, with the long-ranged forces of the Born charges. A mode's diffusivity sums its couplings to the others by the heat flux, and we gave that sum's delta function a Gaussian's standard deviation of 1.3 meV, which is four spacings of the lower half of the modes. The modes have Bose–Einstein statistics, and the structure is frozen at every temperature. Anharmonicity, the long free paths of sound waves, any electrons' heat and a film's interfaces are left out.", "known_error": "It usually reads low, and it failed its check on films. For about 55 bulk oxide glasses at room temperature, it gave a median 0.8 of the measured value, and 0.65 to 1.1 for eight in ten. About a quarter of those were measured as diffusivities, which we multiplied by our own heat capacities. For 19 oxide and nitride films the median was 0.8 too, but that range was 0.5 to 1.6, and it predicted the changes between one laboratory's films no better than assuming none. In–Zn and In–Ga–Zn oxides read 0.45 to 0.75, and no oxide of Hf or Zr could be checked. Other temperatures are nearly unchecked, and the cold values can be much lower still, as Si₃N₄'s was at 100 K.", "at_300_k_w_per_m_k": 0.749, "along_x_y_and_z_at_300_k_w_per_m_k": [0.824, 0.66, 0.761], "by_temperature_w_per_m_k": {"100 K": 0.39, "150 K": 0.532, "200 K": 0.629, "250 K": 0.698, "300 K": 0.749, "400 K": 0.816, "500 K": 0.856, "600 K": 0.882}}, "dielectric_response": {"method": "Perturbation theory in r²SCAN+rVV10 by our DFT code, on a shifted 2×2×2 mesh, with the ions' part from the harmonic modes at Γ. One soft mode can dominate that part in a cell.", "known_error": "These weren't themselves checked against measurements. In 356 oxide cells both constants were a median 2% above those of a method in VASP, whose static constant erred by about 25% against measured oxides. That one was 1.6 to 1.8 times too high for five of nine films with much La or Zr, and only 0.4 to 0.6 of the four highest measured constants, those of Nb₂O₅, SrTa₂O₆, LaLuO₃ and a bismuth borate.", "electronic_dielectric_constant": 3.29, "static_dielectric_constant": 10.5, "mean_born_charges_e": {"N": -2.33, "O": -2.01, "Si": 3.17, "Y": 3.66}}, "run_times": ["r²SCAN+rVV10 relaxation, perturbation theory with a field and Allen–Feldman sums in our DFT code (100 atoms): 434 s on 16 vCPUs (AMD EPYC)."]}